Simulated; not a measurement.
{"formula": "Ta3Mo4Cr", "space_group": "P4/mmm", "property": "relaxed structure and formation energy", "method": {"name": "r²SCAN", "program": "dft", "known_error": "On alloys and other crystals with few anions or none in our tests, it missed measured formation enthalpies by 0.05 eV per atom and volumes by 1.5% on average. Its competing phases and elements may have used any of our builds. Put on one zero, their energies agreed within 0.13 meV per atom in nine of ten, but about one magnetic run in fifty ended in another state."}, "notes": ["A learned potential took the relaxation's first steps, and DFT finished it. No distortion of lower symmetry was looked for, except any that an order of spins or orbitals brings, so the crystal may be unstable against one.", "The values with spin–orbit coupling rest on a further run, with no atom moved. All the others leave it out.", "The hull is built from a list of measured and predicted phases of these elements, in the same method. Most of those were relaxed by a learned potential and then loosely by DFT, which in a few left the potential's cell as it was.", "In our tests the cohesive energies of 22 transition metals missed by 0.4 eV per atom on average, and a compound carries its elements' errors in proportion.", "The states at the Fermi level are averaged over about 0.1 eV.", "A label such as Ta1 counts that element's sites, in the structure's order.", "The formation energy is relative to bcc Ta, bcc Mo and antiferromagnetic bcc Cr.", "Our list of phases has no other structure of this formula, so none was compared.", "r²SCAN puts the magnetic metals Cr, Fe and Co too low in energy beside many of their compounds, so one that has been made can seem unstable, most of all where that element is among its competing phases. In our tests, the formation energies of CoSb, Co₂P, Zr₂Co, HfCo₂, FeGe, FeSi and Cr₃Si lay about 0.1 to 0.2 eV per atom above measured ones, but those of Pt's alloys with Cr or Fe (CrPt₃, FePt, FePt₃ and Fe₃Pt) lay about as far below."], "structure": {"cell": {"a": 3.167, "c": 12.69}, "sites": [["Ta", "1a", 0, 0, 0], ["Ta", "2g", 0, 0, 0.2553], ["Mo", "2h", 0.5, 0.5, 0.129], ["Mo", "2h", 0.5, 0.5, 0.3857], ["Cr", "1b", 0, 0, 0.5]], "relaxed_in": "r²SCAN", "before_relaxation": {"source": "a calculated one from the Alexandria database", "space_group": "P4/mmm", "cell": {"a": 3.185, "c": 12.737}, "sites": [["Ta", "1a", 0, 0, 0], ["Ta", "2g", 0, 0, 0.2558], ["Mo", "2h", 0.5, 0.5, 0.1289], ["Mo", "2h", 0.5, 0.5, 0.3853], ["Cr", "1b", 0, 0, 0.5]]}}, "values": {"formation_energy_eV_per_atom": -0.074, "energy_above_hull_meV_per_atom": 100, "cohesive_energy_eV_per_atom": 6.31, "band_gap_eV": 0.0, "states_at_fermi_level_per_eV_per_atom": 0.48, "unenhanced_sommerfeld_coefficient_mJ_per_K2_per_mol_of_atoms": 1.14, "density_g_per_cm3": 12.77, "volume_Å3_per_atom": 15.91, "magnetic_order": "none", "formation_energy_with_spin_orbit_eV_per_atom": -0.081, "band_gap_with_spin_orbit_eV": 0.0, "states_at_fermi_level_with_spin_orbit_per_eV_per_atom": 0.47, "dimensions_of_bonding": 3, "is_polar": false, "nearest_neighbours_Å": {"Mo–Cr": 2.67, "Ta–Mo": 2.75}, "neighbours": {"Ta1": "8 Mo at 2.77 Å and 6 Ta (4 at 3.17 and 2 at 3.24 Å)", "Ta2": "8 Mo (4 at 2.75 and 4 at 2.78 Å), 1 Cr at 3.10 Å and 5 Ta (4 at 3.17 and 1 at 3.24 Å)", "Mo1": "8 Ta (4 at 2.75 and 4 at 2.77 Å) and 6 Mo (4 at 3.17, 1 at 3.26 and 1 at 3.27 Å)", "Mo2": "4 Cr at 2.67 Å, 4 Ta at 2.78 Å and 6 Mo (1 at 2.90, 4 at 3.17 and 1 at 3.26 Å)", "Cr": "8 Mo at 2.67 Å and 2 Ta at 3.10 Å"}, "shortest_distances_of_other_pairs_Å": {"Cr–Cr": 3.17}, "lowest_mixture_of_other_formulas": [{"formula": "Ta2Mo3", "space_group": "I4/mmm", "share_of_atoms": 0.625, "formation_energy_eV_per_atom": -0.199, "structure_is_from": "Alexandria"}, {"formula": "TaMo", "space_group": "Pm-3m", "share_of_atoms": 0.25, "formation_energy_eV_per_atom": -0.199, "structure_is_from": "OQMD"}, {"formula": "Cr", "share_of_atoms": 0.125}], "energy_above_that_mixture_meV_per_atom": 100}, "notes_on_the_results": {"notes": ["No lower state came from starting with parallel or opposed spins."]}, "run_times": {"relaxation_and_ground_state": ["The learned potential PET-OMat, first guess at the structure, which DFT may not use (8 atoms): 16 s on 4 vCPUs (Intel Xeon).", "r²SCAN single point, 10 runs: from 11 s (8 atoms, 256 k-points, light settings) to 60 s (16 atoms, 128 k-points, spin-polarised, light settings) on 4 vCPUs (Intel Xeon), summing to 5.0 min.", "r²SCAN single point, 3 runs (spin-polarised, light settings): from 12 s (16 atoms, 128 k-points) to 30 s (32 atoms, 64 k-points) on 16 vCPUs (AMD EPYC), summing to 61 s.", "r²SCAN relaxation (8 atoms, 288 k-points, 4 steps): 20 s on 4 vCPUs (Intel Xeon).", "r²SCAN relaxation, 3 runs (8 atoms): from 7 s (676 k-points, 5 steps) to 21 s (256 k-points, spin-polarised, 8 steps) on 16 vCPUs, summing to 45 s.", "r²SCAN single point, 2 runs (spin-polarised, light settings): 18 s (8 atoms, 256 k-points) and 30 s (16 atoms, 128 k-points) on 4 vCPUs (AMD EPYC).", "r²SCAN single point with band energies (8 atoms, 324 k-points, bands at 202 k-points): 6 s on 16 vCPUs (AMD EPYC).", "r²SCAN single point with density of states (8 atoms, 243 k-points, 1,944-point k-mesh for the density of states): 26 s on 4 vCPUs (Intel Xeon).", "r²SCAN+SOC single point with density of states (8 atoms, 243 k-points, 1,944-point k-mesh for the density of states): 17 s on 16 vCPUs (AMD EPYC).", "Together these used 62 vCPU-minutes."]}}